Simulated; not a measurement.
{"formula": "MnInCrSe3", "space_group": "Cmcm", "property": "Bader charges", "method": {"name": "r²SCAN, with Bader's analysis of the density", "program": "our DFT code", "known_error": "In our tests on over 100 crystals, our DFT code's and VASP's mean charges of an element differed by 0.01 e in the median, and by about 0.3 e at most, in perchlorates, where our DFT code's match a calculation with all the electrons."}, "notes": ["Sites are numbered by element in the order of the structure's list, and are given only where an element's atoms differ by 0.05 e or more.", "A Bader charge is not an oxidation state: in a salt it's usually smaller, and in an alloy it also counts how the atoms share the space.", "Our own script averages the atoms' charges, and gives any maximum of the density on a bond between two like atoms of a non-metal or metalloid to those atoms.", "Electrons between the atoms, as in an electride, count as an atom's unless the density has a maximum there.", "The remaining notes are on the crystal's structure and ground state.", "Without a U, r²SCAN can turn an insulating sulfide or selenide with moments into a metal, as r²SCAN did GaV₄S₈ in our tests, though most such metals had no gap in HSE06 either.", "r²SCAN can give a metal moments that are too large, or that the real one lacks, and can choose the wrong order."], "caution": "The crystal's structure or ground state is in some doubt; see the notes after the results.", "values": {"mean_charges_e": {"Mn": 1.01, "In": 0.65, "Cr": 1.21, "Se": -0.96}, "charges_of_unlike_sites_e": {"Se1": -1.01, "Se2": -0.93}, "mean_basin_volumes_Å3": {"Mn": 12.8, "In": 24.6, "Cr": 11.3, "Se": 27.4}}, "structure": {"cell": {"a": 3.807, "b": 13.265, "c": 10.376}, "sites": [["Mn", "4c", 0, 0.4179, 0.25], ["In", "4c", 0, 0.7264, 0.25], ["Cr", "4a", 0, 0, 0], ["Se", "4c", 0, 0.0472, 0.25], ["Se", "8f", 0, 0.37, 0.0221]], "relaxed_in": "r²SCAN", "starting_structure": "a calculated one from the Open Quantum Materials Database"}, "ground_state": {"method": "r²SCAN", "program": "our DFT code", "energy_above_hull_meV_per_atom": 105, "magnetic_order": "ferrimagnetic"}, "notes_on_the_results": {"notes": ["The remaining notes are on the crystal's structure and ground state.", "The crystal's relaxation moved far from the starting structure."]}, "run_times": {"this_property": ["Our DFT code, r²SCAN single point with Bader charges (12 atoms, 432 k-points, spin-polarised): 69 s on 16 vCPUs (AMD EPYC)."]}}